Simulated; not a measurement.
{"material": "amorphous SiO₂/largely crystalline HfO₂ with an oxide layer of 75% U and 25% Yb", "family": "dipole layers between amorphous silica and largely crystalline hafnia", "design": {"dopant": "U", "codopant": "Yb", "share": 25}, "added_cations_1e14_per_cm2": {"U": 5.44, "Yb": 1.81}, "method": "Learned potentials made this structure. NEP89 quenched the two films, and PET-MAD relaxed them, and then, with every mass set to 25 u, melted the middle of the stack at 5000 K, held it at 3200 K for 4.5 ps, cooled it to 1400 K in 9 ps and then to 100 K, and relaxed it. r²SCAN in VASP at 420 eV (PAW, Γ point, dipole correction) then relaxed it for up to 12 steps, towards 0.12 eV/Å. Atoms tagged 0 stayed where the potentials put them, and those tagged 2 moved as one body. A threshold shift is the vacuum step of a blank, which is the same stack with a layer of HfO₂, less this stack's. The learned potential is poor for open 4f shells, so it melted Lu in place of Yb, and only the DFT relaxation tells the two apart. There Yb is trivalent, with its 4f electrons held in the core, so their levels are left out of the gap. Our DFT code has no PAW file of Eu, Gd or Yb with 4f in the core, so VASP calculated these cells. The undoped ones are our DFT code's.", "check_against_measurements": "This method missed its check: for six elements, differences between mean shifts were 0.32 V off, where 0.25 was allowed and predicting no change gives 0.44. That supports a large change's direction, and not its size. The other quantities are unchecked. No measured shift was compared for U. No measured shift was compared for Yb.", "limits": "There is no silicon channel, gate metal or fixed charge, and the layer was put at the interface by hand. The potentials have no explicit long-range electrostatics. PET-MAD's energies favour large dipoles more than r²SCAN's do, so it probably exaggerates differences between layers. The slab's free faces can set its gap. The melt's height is fixed by an assumed volume for each oxide, which the added thickness mostly repeats.", "note": "This is one small glass. Its step scatters from glass to glass by 0.6 to 1.2 V, depending on the layer, so only the mean of many is a prediction. A state's shares are of its weight inside VASP's PAW spheres, and another division would give other shares.", "zero_of_the_shifts": "The blank only adds HfO₂ to HfO₂, which should shift nothing, yet its vacuum step lies 0.26 ± 0.05 V from that of the stack with no layer, for an unknown cause. So the zero of these shifts is unsure by about that much, and those from the blank were mostly more negative than the measured ones. This layer's mean shift is negative from the blank and positive from the stack with no layer, so the calculation doesn't show which way it moves a threshold.", "threshold_shift_of_all_cells_V": {"mean": -0.079, "standard_error": 0.065, "cells": 127, "mean_from_the_stack_with_no_layer": 0.186}, "r2SCAN": {"vacuum_step_hafnia_less_silica_eV": -0.921, "slab_gap_eV": 1.094, "highest_filled_state_shares": {"O": 0.89, "Si": 0.0, "Hf": 0.03, "U": 0.03, "Yb": 0.04}, "lowest_empty_state_shares": {"O": 0.02, "Si": 0.0, "Hf": 0.0, "U": 0.98, "Yb": 0.0}, "threshold_shift_V": -0.756, "largest_force_left_eV_per_angstrom": 0.182, "dopants": {"U": {"effective_coordination_number": 4.94, "oxygen_bond_angstrom": 2.043, "share_of_its_oxygens_on_Si": 0.32, "share_of_its_oxygens_on_Hf": 0.46}, "Yb": {"effective_coordination_number": 4.86, "oxygen_bond_angstrom": 2.21, "share_of_its_oxygens_on_Si": 0.45, "share_of_its_oxygens_on_Hf": 0.18}}, "Si_O_Si_bridges": 40, "oxygens_on_one_Si": 16, "O_O_bonds": 0}, "structure_from_the_learned_potentials": {"cell_angstrom": [10.5, 10.5, 30.0], "elements": "O O O O Si O O Si Si Si O O Si O O O O Si Si O O O O O Si Si O Si O O O O O Si Si Si O Si Si Si Si O O O O O O Si O O O O O O O O O O Si Si Si O O Si O O Si O O O Si O O O Hf O O Hf O O O Hf O O Hf O Hf Hf O O O O Hf Hf Hf O O O Hf Hf O O O O O O O Hf Hf Hf Hf O O Hf Hf O O O O Hf O O Hf Hf O Hf O Hf O O O Hf O O O O O O Hf O O O O O U O O O U O O O O O Yb U O O O Yb O O O O O U O O O U O U O", "tags": "01001011111001110110111010011010100000000111001001101010000100000110111021211212122221222112111221122222221111111222111112112112121212122222121111111111111111111111111111111", "positions_angstrom": [[6.782, 2.084, 7.376], [5.357, 8.628, 14.091], [2.41, 1.189, 8.173], [6.141, 0.869, 5.136], [2.979, 1.637, 15.986], [6.708, 7.78, 6.404], [8.407, 6.318, 14.862], [7.72, 1.58, 10.86], [9.871, 5.391, 9.575], [1.194, 1.367, 12.078], [0.028, 2.443, 12.361], [4.824, 8.987, 5.257], [7.979, 6.825, 6.822], [0.214, 7.752, 15.08], [4.759, 6.224, 9.664], [9.84, 6.955, 10.2], [10.348, 5.186, 8.058], [2.411, 0.358, 9.553], [8.258, 7.008, 9.664], [9.706, 1.882, 7.778], [1.226, 0.878, 10.509], [2.664, 2.07, 12.2], [8.211, 5.36, 9.595], [5.014, 4.557, 7.573], [4.412, 9.04, 12.885], [10.426, 5.354, 6.442], [1.465, 5.712, 5.99], [9.658, 3.648, 11.748], [2.188, 9.31, 9.172], [2.702, 5.34, 8.268], [2.956, 5.97, 17.41], [10.083, 3.88, 5.886], [9.408, 1.643, 17.201], [9.359, 0.531, 8.613], [7.016, 2.098, 5.763], [4.957, 0.007, 5.864], [5.346, 5.989, 5.314], [6.513, 0.741, 8.233], [1.21, 9.049, 7.896], [5.143, 7.518, 5.924], [9.977, 2.309, 6.232], [6.946, 7.58, 10.398], [9.344, 4.755, 12.879], [5.003, 3.438, 12.689], [9.336, 6.486, 5.947], [7.905, 10.429, 8.251], [3.876, 0.549, 10.214], [2.366, 6.455, 7.141], [0.948, 1.643, 5.897], [0.87, 0.091, 13.018], [6.432, 1.386, 9.746], [7.331, 5.355, 7.012], [0.044, 4.331, 10.564], [8.602, 1.874, 5.423], [4.184, 3.608, 9.926], [1.222, 7.476, 7.686], [6.362, 3.542, 5.363], [3.753, 7.246, 6.787], [2.174, 0.802, 6.577], [5.49, 6.972, 10.903], [5.979, 4.816, 6.293], [10.334, 9.829, 8.172], [5.356, 10.391, 7.462], [4.13, 4.898, 8.889], [1.809, 9.721, 6.549], [4.644, 8.236, 11.482], [5.523, 4.884, 13.309], [3.577, 0.885, 5.756], [9.039, 0.836, 10.204], [5.722, 5.922, 12.102], [8.472, 4.808, 14.247], [8.545, 7.534, 8.142], [7.685, 5.624, 23.037], [4.168, 1.209, 19.561], [2.433, 6.744, 23.334], [9.622, 6.983, 21.007], [2.213, 6.914, 21.171], [9.435, 1.492, 23.335], [5.362, 6.776, 16.626], [7.683, 8.151, 22.845], [6.935, 4.442, 13.92], [4.183, 4.16, 24.434], [4.175, 2.903, 22.851], [5.933, 8.116, 24.797], [2.433, 1.495, 23.335], [6.198, 4.422, 16.766], [5.935, 6.742, 23.329], [4.182, 9.409, 24.432], [2.436, 5.31, 24.864], [2.602, 9.632, 20.758], [2.518, 8.167, 16.094], [0.68, 8.15, 22.848], [7.649, 8.058, 20.684], [2.204, 0.662, 19.244], [4.148, 3.002, 20.723], [5.936, 5.308, 24.858], [0.681, 2.901, 22.853], [2.501, 4.218, 21.011], [4.611, 10.223, 20.846], [5.934, 1.492, 23.334], [9.434, 2.865, 24.806], [2.431, 8.117, 24.803], [5.933, 0.056, 24.86], [2.434, 0.058, 24.862], [4.183, 0.378, 23.042], [7.683, 2.9, 22.85], [6.686, 1.722, 16.229], [1.144, 6.695, 16.616], [7.618, 2.842, 20.736], [0.597, 3.192, 20.759], [5.925, 5.5, 19.712], [2.821, 8.805, 13.364], [3.468, 9.512, 18.36], [0.683, 9.406, 24.433], [7.684, 9.405, 24.431], [9.434, 0.055, 24.862], [7.668, 6.616, 19.212], [8.623, 9.366, 17.692], [7.007, 3.843, 19.083], [0.89, 8.348, 20.622], [9.232, 4.237, 20.613], [7.684, 0.376, 23.044], [4.324, 4.821, 16.309], [9.641, 5.743, 19.253], [9.433, 8.114, 24.8], [2.618, 5.702, 19.567], [6.184, 6.766, 21.281], [7.685, 4.158, 24.43], [6.149, 9.272, 20.178], [9.432, 5.308, 24.86], [8.997, 3.61, 15.219], [0.684, 4.157, 24.437], [3.699, 0.24, 15.562], [5.932, 2.868, 24.802], [5.857, 4.089, 21.189], [0.684, 0.374, 23.042], [0.686, 5.622, 23.044], [2.432, 2.867, 24.807], [9.435, 6.741, 23.331], [4.175, 8.152, 22.848], [9.39, 1.774, 21.242], [4.182, 5.626, 23.043], [0.959, 7.059, 18.934], [2.326, 1.746, 21.156], [4.606, 1.948, 11.469], [5.834, 1.46, 21.3], [9.084, 4.28, 17.754], [5.902, 9.335, 16.838], [1.571, 9.563, 14.728], [6.801, 1.252, 12.121], [9.591, 6.847, 17.262], [4.22, 4.317, 19.128], [4.416, 6.879, 19.294], [0.356, 10.115, 15.975], [5.843, 10.438, 15.055], [8.678, 8.071, 15.996], [0.856, 4.576, 19.192], [3.921, 2.939, 15.968], [1.085, 4.92, 15.915], [0.385, 2.991, 16.187], [4.463, 5.341, 14.418], [9.22, 9.472, 20.505], [2.256, 1.625, 17.457], [1.683, 1.795, 15.015], [7.974, 9.375, 14.888], [7.693, 3.059, 17.11], [7.735, 1.457, 19.148], [8.275, 3.084, 11.108], [0.705, 9.754, 18.97], [4.4, 8.152, 17.446], [4.577, 0.183, 12.789], [9.386, 0.345, 18.913], [0.501, 1.812, 19.312]]}, "structure_after_r2SCAN": {"cell_angstrom": [10.5, 10.5, 30.0], "elements": "O O O O Si O O Si Si Si O O Si O O O O Si Si O O O O O Si Si O Si O O O O O Si Si Si O Si Si Si Si O O O O O O Si O O O O O O O O O O Si Si Si O O Si O O Si O O O Si O O O Hf O O Hf O O O Hf O O Hf O Hf Hf O O O O Hf Hf Hf O O O Hf Hf O O O O O O O Hf Hf Hf Hf O O Hf Hf O O O O Hf O O Hf Hf O Hf O Hf O O O Hf O O O O O O Hf O O O O O U O O O U O O O O O Yb U O O O Yb O O O O O U O O O U O U O", "tags": "01001011111001110110111010011010100000000111001001101010000100000110111021211212122221222112111221122222221111111222111112112112121212122222121111111111111111111111111111111", "positions_angstrom": [[6.782, 2.084, 7.376], [5.89, 8.925, 13.692], [2.41, 1.189, 8.173], [6.141, 0.869, 5.136], [3.713, 1.858, 15.886], [6.708, 7.78, 6.404], [8.88, 6.446, 14.732], [7.827, 1.454, 10.979], [9.89, 5.32, 9.573], [1.392, 1.428, 12.119], [0.143, 2.409, 12.383], [4.824, 8.987, 5.257], [7.979, 6.825, 6.822], [0.752, 8.156, 15.254], [4.79, 6.205, 9.642], [9.888, 6.882, 10.193], [10.348, 5.186, 8.058], [2.464, 0.355, 9.543], [8.317, 6.969, 9.65], [9.706, 1.882, 7.778], [1.35, 0.813, 10.604], [2.793, 2.293, 12.08], [8.228, 5.314, 9.601], [5.014, 4.557, 7.573], [4.677, 9.146, 12.707], [10.426, 5.354, 6.442], [1.465, 5.712, 5.99], [9.766, 3.579, 11.713], [2.22, 9.313, 9.156], [2.702, 5.34, 8.268], [3.62, 6.126, 17.301], [10.083, 3.88, 5.886], [10.043, 1.693, 17.049], [9.359, 0.531, 8.613], [7.016, 2.098, 5.763], [4.957, 0.007, 5.864], [5.346, 5.989, 5.314], [6.513, 0.741, 8.233], [1.21, 9.049, 7.896], [5.143, 7.518, 5.924], [9.977, 2.309, 6.232], [7.017, 7.59, 10.346], [9.613, 4.821, 12.727], [5.275, 3.467, 12.642], [9.336, 6.486, 5.947], [7.905, 10.429, 8.251], [3.964, 0.68, 10.059], [2.366, 6.455, 7.141], [0.948, 1.643, 5.897], [1.32, 0.25, 13.208], [6.515, 1.355, 9.826], [7.331, 5.355, 7.012], [0.086, 4.168, 10.437], [8.602, 1.874, 5.423], [4.198, 3.606, 9.913], [1.222, 7.476, 7.686], [6.362, 3.542, 5.363], [3.753, 7.246, 6.787], [2.174, 0.802, 6.577], [5.567, 6.983, 10.832], [5.979, 4.816, 6.293], [10.334, 9.829, 8.172], [5.356, 10.391, 7.462], [4.13, 4.898, 8.889], [1.809, 9.721, 6.549], [4.731, 8.277, 11.334], [5.816, 4.922, 13.256], [3.577, 0.885, 5.756], [9.118, 0.783, 10.215], [5.852, 5.949, 12.027], [8.82, 4.929, 14.139], [8.545, 7.534, 8.142], [8.432, 5.726, 22.846], [4.918, 1.359, 19.499], [3.18, 6.845, 23.143], [10.33, 7.089, 20.837], [2.944, 7.026, 20.987], [10.182, 1.594, 23.144], [6.157, 6.832, 16.615], [8.43, 8.252, 22.654], [7.283, 4.571, 13.798], [4.93, 4.261, 24.243], [4.922, 3.005, 22.66], [6.681, 8.218, 24.606], [3.18, 1.596, 23.144], [6.954, 4.472, 16.616], [6.682, 6.844, 23.138], [4.93, 9.51, 24.241], [3.183, 5.411, 24.673], [3.335, 9.745, 20.666], [3.202, 8.402, 16.194], [1.427, 8.252, 22.657], [8.399, 8.157, 20.53], [2.972, 0.778, 19.125], [4.897, 3.133, 20.56], [6.684, 5.41, 24.666], [1.429, 3.002, 22.662], [3.258, 4.327, 20.812], [5.354, 10.294, 20.664], [6.682, 1.594, 23.143], [10.181, 2.966, 24.614], [3.178, 8.218, 24.612], [6.681, 0.158, 24.669], [3.182, 0.16, 24.67], [4.93, 0.479, 22.85], [8.43, 3.002, 22.658], [7.347, 1.764, 16.016], [1.777, 6.924, 16.616], [8.342, 2.934, 20.582], [1.343, 3.294, 20.58], [6.661, 5.632, 19.558], [3.231, 8.8, 13.426], [4.395, 9.704, 18.402], [1.43, 9.507, 24.241], [8.431, 9.506, 24.239], [10.182, 0.157, 24.671], [8.372, 6.731, 19.05], [9.346, 9.427, 17.551], [7.794, 4.004, 18.951], [1.624, 8.458, 20.494], [9.97, 4.315, 20.484], [8.432, 0.477, 22.852], [5.036, 4.966, 16.343], [10.309, 5.782, 19.092], [10.18, 8.215, 24.609], [3.319, 5.816, 19.411], [6.918, 6.88, 21.105], [8.432, 4.26, 24.239], [6.909, 9.363, 19.997], [10.18, 5.409, 24.668], [9.454, 3.777, 15.104], [1.432, 4.258, 24.246], [4.387, 0.472, 15.308], [6.68, 2.969, 24.611], [6.588, 4.205, 20.999], [1.432, 0.475, 22.851], [1.433, 5.724, 22.852], [3.18, 2.969, 24.616], [10.183, 6.843, 23.139], [4.922, 8.254, 22.656], [10.133, 1.839, 21.013], [4.93, 5.728, 22.851], [1.641, 7.188, 18.778], [3.013, 1.882, 20.964], [4.69, 2.044, 11.368], [6.633, 1.568, 21.127], [9.893, 4.24, 17.636], [6.611, 9.387, 16.507], [2.258, 9.818, 14.857], [7.082, 0.986, 12.308], [10.203, 6.852, 17.162], [4.974, 4.477, 18.914], [5.135, 7.049, 19.154], [1.331, 10.47, 16.283], [6.639, 10.615, 14.668], [9.16, 8.113, 15.979], [1.575, 4.711, 19.069], [4.679, 3.129, 15.867], [1.644, 5.201, 15.816], [0.912, 3.311, 16.048], [4.899, 5.464, 14.448], [9.93, 9.604, 20.331], [3.211, 1.719, 17.421], [2.352, 2.102, 15.025], [8.637, 9.456, 14.767], [8.326, 3.066, 17.035], [8.438, 1.556, 18.985], [8.331, 2.99, 11.219], [1.457, 9.884, 18.911], [5.198, 8.292, 17.382], [4.559, 0.293, 12.468], [10.154, 0.487, 18.791], [1.244, 1.941, 19.075]]}, "run_times": ["melt and quench of 2 cells with the learned potential PET-MAD, 64 runs (173 atoms): 2,969 to 5,810 s each on 4 vCPUs (AMD EPYC, Intel Xeon).", "r²SCAN relaxation in VASP, 127 runs (173 atoms): 1,730 to 6,597 s each on 16 vCPUs (AMD EPYC, Intel Xeon).", "HSE06 single point in VASP, 4 runs (173 atoms): 1,782 to 3,195 s each on 16 vCPUs (AMD EPYC, Intel Xeon).", "r²SCAN relaxation in VASP, with no result as it passed its time limit: 24,004 s on 16 vCPUs (Intel Xeon)."]}